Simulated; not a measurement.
{"step": "CH3C(CH3)NC(CH2)NCH(CH2)CH2* → CH3C(CH2)NC(CH2)NCH(CH2)CH2* + H*", "face": "NiSi(010)", "about": "Part of a network of reactions for the thermal atomic layer deposition of NiSi on itself. The slab was cut from the crystal at rev-vdW-DF2's lattice (a = 5.156, b = 3.364, c = 5.600 Å), and is 6.7 Å thick, with its lowest 40% of atoms held and Ni and Si outermost. In rev-vdW-DF2 its surface energy is 16% above that of the lowest face that was tried, (111), at chemical potentials midway between those of the film's equilibria with its two neighbouring solids. In rev-vdW-DF2's tests of this slab with Cl, CO and an adatom, a finer k-mesh than the energies' moved an energy of adsorption by up to 0.01 eV (0.9%), a wider cell (where the site was the same) by 0.05 eV (3.9%), and more held layers by 0.03 eV (2.3%), where the percentages are of those energies' mean size. Large adsorbates in the wide cell also shift the top atoms sideways, by up to 0.5 Å, which those tests don't cover. ", "method": "Plane-wave PAW DFT in our DFT code. rev-vdW-DF2 made the structures and vibrations, from starts that learned potentials proposed, and r²SCAN+rVV10, optB88-vdW and RPBE are single points on those structures. optB88-vdW is close kin to rev-vdW-DF2, so their agreement shows little, and RPBE has no dispersion, so it binds large fragments too weakly. A star marks what is adsorbed. Each fragment is alone in its cell on a clean face, where a film that grows is crowded and rough. Energies are electronic, with no zero-point energy unless they say so. The slab is Ni60Si60, with its lowest 48 atoms held, in a cell of 1.73 nm² by 25 Å, with a dipole correction. Its k-mesh is 2×2 shifted for structures and 3×3 shifted for energies, which are extrapolated from a Gaussian smearing of 0.2 eV. Each energy had a search for lower electronic states. rev-vdW-DF2's also tested for a magnet, and the other methods have spin only where it found one. Wavenumbers are with the slab held still, so by the reduced mass the stretch of a bond to one of its atoms is too low, by up to about half where that atom is much the lighter. Reactants and products are each at their lowest found, and apart, from runs that aren't among those timed here. Atoms count as bonded within 1.22 times the sum of their covalent radii plus 0.1 Å, and hollows of different stacking aren't told apart.", "search": "The learned potential PET-MAD began 18 scans and 40 guesses with the bonds half made, and refined the lowest, which it also tried at 24 other places. Another learned potential climbed from 32 copies of the lowest tops. DFT tried 3 of the lowest paths, and a lower one may exist. Moves between sites and conformers are taken to be faster than the step. One calculator jumped between all these structures, which is the likely cause of any warning on its trajectory's energy.", "known_errors": ["Against 15 barriers of small molecules on Ru, Rh, Ir and NiAl, derived from measurements (three are those of functionals that match molecular beams, one of them RPBE), the mean absolute error was 0.41 eV (46% of the mean size) in rev-vdW-DF2, 0.50 (55%) in r²SCAN+rVV10, 0.35 (39%) in optB88-vdW and 0.16 (18%) in RPBE. On average rev-vdW-DF2 put the 7 from the gas 0.56 eV (77%) too low, the 5 splittings on the surface 0.29 eV (31%) too low and the 3 recombinations 0.28 eV (22%) too high. In rev-vdW-DF2, 29 differences between them of over 0.2 eV (0.87 on average) were 58% off, and 86% had the right sign. So rev-vdW-DF2 missed our pass mark (0.2 eV and 25%, with differences under 50% off and 85% right in sign). RPBE met it. Trends between faces are barely tested. No measured case had a halogen, a precursor or a large ligand, or was on Mo or a silicide.", "A random 162 steps were searched again on PET-MAD alone, about three times as hard and from another seed. In rev-vdW-DF2 its top was over 0.1 eV lower (about 14% of a typical barrier) in 24, and that much higher in 11. Only 10 of the lower ones were converged saddles that lead to the products, and those were at most 0.5 eV lower.", "As a test of the program alone, VASP made r²SCAN+rVV10 single points on the same structures for 1099 steps of smaller fragments without spin. Its barriers differed from our DFT code's by a mean 0.004 eV (0.6% of their mean size), and by at most 0.03."], "outcome": "The top is a saddle that was converged on DFT's forces, with a negative curvature along its mode. DFT relaxations from its two sides gave the structures before and after it. Those could stop at 0.05 eV/Å, so either may be a shelf and no true minimum.", "top_above_the_reactants_eV": {"rev-vdW-DF2": 0.59, "r²SCAN+rVV10": 0.66, "optB88-vdW": 0.59}, "reaction_energy_eV": {"rev-vdW-DF2": -0.7, "r²SCAN+rVV10": -0.83, "optB88-vdW": -0.7, "signs": "agree"}, "rates": {"about": "By transition-state theory, at kT/h over the highest in free energy of the top and the two sides, with no tunnelling, diffusion or count of equivalent paths. Where two fragments meet, a constant is per site, and is to be multiplied by both coverages. The adsorbate's atoms vibrate harmonically on a rigid slab, with imaginary modes and those under 50 cm⁻¹ raised to that, which understates the entropy of what is loosely bound.", "°C": [200, 300, 400], "forward": {"rev-vdW-DF2_zero_point_change_to_the_top_eV": -0.15, "rev-vdW-DF2_prefactor_over_the_top_at_300_°C_per_s": "4.4e+13", "log10_rate_constant_per_s": {"rev-vdW-DF2": [8.9, 9.8, 10.4], "r²SCAN+rVV10": [8.1, 9.1, 9.9], "optB88-vdW": [8.8, 9.7, 10.4], "RPBE": [13.0, 13.1, 13.1], "range": [4.9, 4.0, 3.2], "range_without_RPBE": [0.8, 0.7, 0.5]}}, "backward": {"rev-vdW-DF2_zero_point_change_to_the_top_eV": -0.06, "rev-vdW-DF2_prefactor_over_the_top_at_300_°C_per_s": "6.2e+12", "log10_rate_constant_per_s": {"rev-vdW-DF2": [-0.3, 2.0, 3.7], "r²SCAN+rVV10": [-2.5, 0.2, 2.1], "optB88-vdW": [-0.3, 2.0, 3.6], "RPBE": [0.9, 2.9, 4.3], "range": [3.4, 2.7, 2.2], "range_without_RPBE": [2.2, 1.8, 1.6]}}}, "in_rev-vdW-DF2": {"apart": {"CH3C(CH3)NC(CH2)NCH(CH2)CH2*": "C to 1 Ni (×2); N to 1 Si (×2); C to 1 Si (×2)", "CH3C(CH2)NC(CH2)NCH(CH2)CH2*": "C to 1 Si (×2); N to 1 Si (×2); C to 1 Ni (×2)", "H*": "H to 1 Si"}, "along_the_path": {"before": {"eV_against_the_top_on_the_structures_mesh": -0.41, "parting_C11–H13_Å": 1.11, "bonded": "C to 1 Ni (×2); N to 1 Si (×2); C to 1 Si"}, "top": {"eV_against_the_top_on_the_structures_mesh": 0.0, "parting_C11–H13_Å": 1.54, "bonded": "C to 1 Ni (×2); N to 1 Si (×2); H to 1 Si; C to 1 Si"}, "after": {"eV_against_the_top_on_the_structures_mesh": -0.35, "parting_C11–H13_Å": 2.5, "bonded": "C to 1 Ni (×2); N to 1 Si (×2); H to 1 Si; C to 1 Si"}}, "at_the_top": {"bonds_to_the_slab_Å": {"C1–Ni(s)": [2.21], "N5–Si(s)": [1.8], "H13–Si(s)": [1.65], "N15–Si(s)": [1.81], "C18–Si(s)": [1.92], "C21–Ni(s)": [2.02]}, "own_bonds_Å": {"C1–C4": 1.39, "C4–N5": 1.44, "N5–C6": 1.37, "C6–C7": 1.5, "C6–C11": 1.39, "C4–N15": 1.36, "N15–C16": 1.49, "C16–C18": 1.54, "C16–C21": 1.53}, "bader_charge_e": -2.4, "bader_charges_e": {"C1": -0.12, "C4": 0.73, "N5": -1.43, "C6": 0.43, "C7": 0.03, "C11": -0.07, "N15": -1.41, "C16": 0.34, "C18": -0.65, "C21": -0.2}, "work_function_eV": {"clean": 5.02, "with_it": 4.24}, "d_band_centre_of_the_bonded_atoms_when_clean_eV": -1.77, "largest_move_of_a_slab_atom_Å": 0.38, "wavenumbers_cm-1": "856i 55 97 142 151 165 182 237 252 265 289 318 353 367 410 433 466 478 489 543 606 618 630 666 689 696 715 751 808 862 871 907 936 982 992 1001 1012 1016 1033 1074 1112 1134 1161 1201 1238 1255 1291 1317 1354 1362 1374 1389 1411 1415 1429 1487 1533 2847 2907 2932 2936 2972 2974 2989 3002 3043 3050 3117 3152", "structure_Å": "C1 0.00 0.00 2.21; H2 0.09 1.00 2.65; H3 -0.89 -0.57 2.46; C4 1.18 -0.65 1.86; N5 2.31 0.22 1.61; C6 3.21 0.48 2.61; C7 3.48 -0.59 3.62; H8 3.93 -1.47 3.13; H9 2.55 -0.93 4.11; H10 4.17 -0.23 4.40; C11 3.94 1.67 2.58; H12 3.51 2.52 2.04; H13 5.03 1.51 1.51; H14 4.60 1.90 3.41; N15 1.39 -1.97 1.63; C16 0.61 -3.05 2.28; H17 0.67 -2.85 3.37; C18 -0.88 -3.13 1.90; H19 -1.24 -4.13 2.19; H20 -1.47 -2.42 2.50; C21 1.36 -4.35 1.98; H22 0.75 -5.22 2.28; H23 2.31 -4.38 2.55; Ni(s) -0.27 0.63 0.11; Si(s) 2.01 0.93 -0.01; Si(s) 5.64 1.12 0.03; Si(s) 2.09 -2.60 0.09; Si(s) -1.47 -2.88 0.10; Ni(s) 1.98 -4.83 0.12"}}, "notes": ["Whatever has over nine atoms other than H is in a wider cell than the rest. Each energy is taken against its own cell's clean slab."], "run_times": ["a search for a fragment's poses with the learned potential PET-MAD (143 atoms): 1,014 s on 16 vCPUs (AMD EPYC).", "a search for a step's saddles with the learned potential PET-MAD (143 atoms): 2,472 s on 16 vCPUs (Intel Xeon).", "rev-vdW-DF2 search for a saddle and its ends in our DFT code, with the learned potential PET-MAD choosing the steps (143 atoms): 2,049 s on 16 vCPUs (Intel Xeon).", "rev-vdW-DF2 relaxation of a slab in our DFT code (120 atoms): 128 s on 16 vCPUs (Intel Xeon).", "rev-vdW-DF2 single point on a slab in our DFT code, with a search for lower electronic states, 3 runs (120 to 143 atoms): 95 to 1,332 s each on 16 vCPUs (Intel Xeon).", "r²SCAN+rVV10 single point on a slab in our DFT code, with a search for lower electronic states, 2 runs (120 to 143 atoms): 472 to 519 s each on 16 vCPUs (Intel Xeon).", "optB88-vdW single point on a slab in our DFT code, with a search for lower electronic states, 2 runs (120 to 143 atoms): 124 to 139 s each on 16 vCPUs (AMD EPYC).", "RPBE single point on a slab in our DFT code, with a search for lower electronic states, 2 runs (120 to 143 atoms): 91 to 119 s each on 16 vCPUs (Intel Xeon).", "searches for saddles and their ends with a learned potential, and not DFT (143 atoms): 20 s on one shared H100.", "rev-vdW-DF2 force constants of an adsorbate by finite differences in our DFT code, 4 runs (143 atoms): 1,168 to 2,365 s each on 16 vCPUs (AMD EPYC, Intel Xeon)."]}